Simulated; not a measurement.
{"title": "A matched pair for the selective deposition of Ru: Ru(EtCp)₂, with C₆H₆ as the inhibitor, on Ru(0001) and on Si₃N₄", "precursor": "Ru(EtCp)₂ [bis(ethylcyclopentadienyl)ruthenium]", "inhibitor": "C₆H₆ [benzene]", "series": ["Selective deposition: Ru(EtCp)₂ [bis(ethylcyclopentadienyl)ruthenium], after each inhibitor, on two surfaces. The first is bare Ru(0001), and the second is amorphous Si₃N₄ with 4.3 NH₂ and 4.3 NH per nm²"], "method": "Plane-wave PAW DFT, on periodic slabs. Learned potentials quenched any glass and proposed the poses and paths, and r²SCAN+rVV10 refined the lowest, so it gives the structures, bond lengths and charges. The other functionals' energies are single points on those structures, with hybrids only where the slab has a gap. A lower pose or path may exist, and only a few sorts of first reaction were searched. On a layer those were up to three sorts at what is left of the surface, and one attack on the inhibitor.", "known_errors": "Such calculations failed our test of whether they predict a measured selectivity. A kinetic rule, which we fixed beforehand, turned their energies into a call of growth on one surface, on the other, or with no selectivity. It was right for 22 of 50 published cases (44%), where always saying “no selectivity” is right for 25. Of the 25 selective cases it got 6 and had 3 backwards, and it called 9 of the other 25 selective. Where all the functionals agreed it was right for 19 of 38. On 24 further cases it got 11, as does that same guess. This tests the slabs, the energies and that rule together, and says nothing of any one energy's accuracy. The simpler comparisons of rates that are given here weren't tested themselves, and neither they nor the methods' agreement should be read as a forecast of whether or where a film grows. Each surface is one small, ideal patch, which is taken to stay as it is. A rate is that of the most reactive site that was found, however scarce, so a face with few such sites can seem as reactive as one with many. Steps, grain boundaries, dirt, later reactions, the precursor's decomposition in the gas and the growth of nuclei are left out, so a ratio of first steps' rates isn't a film's selectivity. This method's transition states missed our check against measurements: r²SCAN+rVV10 put 18 of 19, mostly of small molecules on silicon and metals, lower against the gas than experiments do, and was off by 0.38 eV on average (76% of their mean size, or 3.7 decades in a rate at 250 °C), and rev-vdW-DF2 by 0.30 eV (59%). A second check judged r²SCAN+rVV10's mean errors by pass marks that we fixed beforehand. Its measurements are mostly of small molecules, and its desorptions mostly of weakly bound ones, near 200 K. The 55 free-energy barriers to desorption from metals were 22% off, mostly too high, which passes, but is no better than guessing one value for all (rev-vdW-DF2 was 30% off, mostly too low, and misses). Without Au and Ag r²SCAN+rVV10's error is 32%, which would miss. The 31 on bare oxides and graphite were 18% off, which passes (rev-vdW-DF2 was 29% off, and misses). The 20 prefactors of desorption were 1.5 decades off, mostly too high, which only just passes, but is no better than guessing one value for all. The 16 free-energy barriers to a first reaction on metals were 26% off, mostly too low, which misses (rev-vdW-DF2 was 26% off, mostly too low, and misses). The 14 free-energy barriers to a layer's decomposition on metals were 51% off, mostly too high, which misses, and is no better than guessing one value for all (rev-vdW-DF2 was 50% off, and misses). The worst was four times too high, in a perfect layer that left its fragments no free site, and 3 more layers gave no value. The 10 chances that a precursor reacts at a collision were 4.2 decades off, too high in 8, which misses, and is no better than guessing one value for all (rev-vdW-DF2 was 4.0 decades off, too high in 8, and misses). About half of those references are our estimates from the dose that saturates a face, whereas the calculation is for its best site. The 12 chances that H₂ or CH₄ reacts at a collision with a metal were 1.6 decades off, too high in 12, which passes (rev-vdW-DF2 was 1.0 decades off, too high in 10, and passes). The 43 full layers' densities were 27% off, which misses. On metals the outcome was right for 42 of 43 molecules that react on heating, and 18 of 27 that leave whole, which misses. Another 5 of its slowest cases hadn't ended. No rate was checked for a precursor of Mo, Ru or Hf, on a native oxide, or for any precursor on a layer. The Si₃N₄ slab isn't in its lowest form. The values here count from the slab as it was prepared, unless they say otherwise.", "definitions": "Energies are electronic ones, in eV, with no zero-point term. A binding energy, a top and a reaction energy count from the surface and the molecule apart, and are negative where they lie lower. A reaction's top is its highest saddle, or what stands in for one, and its products may lie higher still. Its barrier is that top above the whole molecule's bound state, as it's given. No barrier was searched between that state and the gas or a path's start, so the desorption barrier is taken as the binding's size. A reaction's values are those of the site where its path was followed, and its product may lie lower at another. A table of the fastest reaction's rates takes each method's own fastest at each temperature. But on a layer each reaction's way in from the gas was followed too, and gives the top where it's the harder step. A star marks what is bound to the surface, and ·H a molecule or ligand that has taken up a hydrogen.", "rates": {"about": "Rates are by transition-state theory, from each named method's energies on r²SCAN+rVV10's structures, with a value for each temperature. The spread is the range of the methods' logarithms. rev-vdW-DF2 and optB88-vdW are close kin, so their agreement shows little. Gases are ideal, with their translation, rigid rotation, symmetry number and spin. Calculated vibrations are r²SCAN+rVV10's harmonic ones, of the whole molecule and of the surface's light atoms that it engages. A small imaginary one counts as real, and any under 50 cm⁻¹ is raised to that. Estimated vibrations come from a rule of ours, which turns a gas's rigid motions into soft vibrations and is fitted to calculated ones, so their prefactors are only typical ones. On 919 calculated states, most of them outside that fit, it misses the free energy's thermal part by 12% on average (about 13-fold in a rate at 280 °C), and by far more with bulky ligands, so it's shifted to match a like calculated state where there is one. For a bulky precursor that is bonded or reacting on an insulator's layer, that shift instead comes from fits of ours to how tightly its structure is held, made on about 4,000 calculated states. With each face left out in turn, they miss those states' thermal part by 5% on average (about threefold in a rate at 250 °C). They're less sure in the most crowded states, and at a top that is no saddle. On a conductor's layer the same fits are used, and are less sure, since they were made on insulators. They're corrected there by half of their mean miss on the clean face, for that precursor or else for others. Every site is taken to cover 0.2 nm², to match the calculated one, to ignore its neighbours and to trap each molecule that strikes it while it's empty. Desorption follows from that by detailed balance. “At once” marks a constant over kT/h, about 10¹³ s⁻¹, where this theory fails and no spread is given. A reaction's rate is how fast an unreacted site is converted for good, if that were its only reaction. A product can fall back until its by-product leaves, or until a further step uses it up, which is assumed to take a second. Only the time that a site spends unreacted is counted, so a rate can exceed that step's. An H atom that splits off an arriving molecule on a metal is assumed not to return. The rate includes the wait for a molecule, so it can't exceed the collisions, and methods that all reach that limit may still differ on the barrier. Tunnelling, other conformers and a weakly bound molecule's free gliding are left out, so the spread isn't the whole error. These are single steps on an ideal face, and not rates of growth.", "celsius": [150, 250, 350], "pressures_Pa": {"precursor": 10, "inhibitor": 100}}, "surfaces": {"Ru(0001)": {"is": "bare Ru(0001)", "work_function_eV": {"r²SCAN+rVV10": 5.15}}, "Si₃N₄": {"is": "amorphous Si₃N₄ with 4.3 NH₂ and 4.3 NH per nm²", "note": "This is one patch of 1.2 nm² of one glass, whose sites differ from each other and from other patches'. Its top has tetrahedra that share an edge, which may be unusually reactive.", "slab's_band_edges_from_the_vacuum_eV": {"r²SCAN+rVV10": {"highest_filled": -4.53, "lowest_empty": -0.76}, "HSE06-D3(BJ)": {"highest_filled": -5.15, "lowest_empty": -0.75}}}}, "precursor_on_the_clean_surfaces": {"Ru(0001)": {"cell": "1.01 nm², 64 atoms before the gas, 3×3 k-points and 510 eV", "doubts": ["Some of these results are doubtful; see the notes after them."], "whole_molecule": {"held_by": "3 bonds between its Ru and the face's Ru and 5 bonds between its C and the face's Ru", "shortest_distances_Å": {"its Ru to the face's Ru": 2.56, "its C to the face's Ru": 2.14}, "its_most_stretched_bond": "Ru–C, by 114%", "bader_charge_of_the_bound_molecule_e": -0.38, "binding_energy_eV": {"r²SCAN+rVV10": -3.15, "rev-vdW-DF2": -2.7, "optB88-vdW": -2.62, "spread": "0.53 eV (17%)"}, "vibrations": "calculated", "desorption": {"log10_prefactor_per_second_at_250_C": 18.1, "log10_rate_constant_per_second": {"r²SCAN+rVV10": [-20.3, -13.0, -8.0], "rev-vdW-DF2": [-15.0, -8.6, -4.3], "optB88-vdW": [-14.0, -7.9, -3.7], "spread": [6.3, 5.1, 4.3]}}}, "fastest_reaction_by_r²SCAN+rVV10_at_250_C": {"equation": "Ru(EtCp)₂ → C₁₄H₁₇Ru* + H*, by C–H scission", "doubts": ["Its top is the highest structure on the lowest way through all that DFT's search calculated, and may be no true saddle.", "Some of these results are doubtful; see the notes after them."], "sort": "scission of one of its C–H bonds", "lengths_at_its_top_Å": {"C–H, parting": 1.44}, "bader_charge_of_the_gas's_atoms_at_its_end_e": -0.59, "barrier_eV": {"r²SCAN+rVV10": 0.21, "rev-vdW-DF2": 0.18, "optB88-vdW": 0.22, "spread": "0.04 eV (19%)"}, "reaction_energy_eV": {"r²SCAN+rVV10": -3.94, "rev-vdW-DF2": -3.44, "optB88-vdW": -3.31, "spread": "0.63 eV (16%)"}, "vibrations": "calculated", "log10_prefactor_per_second_at_250_C": 13.0, "notes_on_the_results": {"doubts": ["An approximate top stands in for its transition state, so its rate is rough.", "On its path the molecule comes near its periodic image, so the values include that contact."]}}, "log10_rate_of_the_fastest_reaction_per_site_per_second": {"r²SCAN+rVV10": [4.2, 4.1, 4.1], "rev-vdW-DF2": [4.2, 4.1, 4.1], "optB88-vdW": [4.2, 4.1, 4.1], "spread": [0.0, 0.0, 0.0]}, "other_reactions": [{"equation": "Ru(EtCp)₂ → Ru(EtCp)* + EtCp*", "no_result": "DFT followed it, but its top, its product or its rate was unsound, so its values are left out. As calculated it wasn't clearly faster than those that are given, though it might be."}], "notes_on_the_results": {"doubts": ["The bound molecule comes within 2.3 Å of its periodic image, so its energy includes that contact.", "The bound molecule has a bond far longer than in the gas (Ru–C, by 114%), so it's only loosely called whole. Its binding, and the barriers that count from it, are those of a molecule that has already opened or partly come apart."]}}, "Si₃N₄": {"cell": "1.16 nm², 105 atoms before the gas, 1×1 k-points and 510 eV", "doubts": ["Some of these results are doubtful; see the notes after them."], "whole_molecule": {"held_by": "no bond or hydrogen bond, going by distances", "shortest_distances_Å": {"its H to the face's Si": 2.65}, "bader_charge_of_the_bound_molecule_e": -0.01, "binding_energy_eV": {"r²SCAN+rVV10": -0.91, "rev-vdW-DF2": -0.8, "optB88-vdW": -1.08, "HSE06-D3(BJ)": -1.05, "ωB97M-V": -1.04, "spread": "0.28 eV (31%)"}, "vibrations": "calculated", "desorption": {"log10_prefactor_per_second_at_250_C": 17.6, "log10_rate_constant_per_second": {"r²SCAN+rVV10": [8.0, 9.8, 11.0], "rev-vdW-DF2": [9.3, 10.9, 12.0], "optB88-vdW": [6.0, 8.2, 9.7], "HSE06-D3(BJ)": [6.3, 8.5, 9.9], "ωB97M-V": [6.5, 8.6, 10.0], "spread": [3.3, 2.7, 2.3]}}}, "fastest_reaction_by_r²SCAN+rVV10_at_250_C": {"equation": "N–H* + Ru(EtCp)₂ → N–Ru(EtCp)* + EtCpH", "doubts": ["Some of these results are doubtful; see the notes after them."], "sort": "exchange of its EtCp with the face's N–H", "lengths_at_its_top_Å": {"N–H, parting": 1.43, "H–C, forming": 1.29, "Ru–N, forming": 2.11}, "barrier_eV": {"r²SCAN+rVV10": 2.53, "rev-vdW-DF2": 2.42, "optB88-vdW": 2.37, "HSE06-D3(BJ)": 2.73, "ωB97M-V": 3.03, "spread": "0.66 eV (26%)"}, "reaction_energy_with_the_by_product_in_the_gas_eV": {"r²SCAN+rVV10": 1.74, "rev-vdW-DF2": 1.67, "optB88-vdW": 1.47, "HSE06-D3(BJ)": 1.69, "ωB97M-V": 1.82, "spread": "0.35 eV (20%)"}, "desorption_barrier_of_the_by_product_eV": {"r²SCAN+rVV10": 0.66, "rev-vdW-DF2": 0.56, "optB88-vdW": 0.74, "HSE06-D3(BJ)": 0.54, "ωB97M-V": 0.48, "spread": "0.26 eV (39%)"}, "vibrations": "calculated", "log10_prefactor_per_second_at_250_C": 12.3, "notes_on_the_results": {"doubts": ["A stretch of its way has no located saddle, and a higher one may lie there.", "A path with a saddle 0.18 eV lower was passed over, for its poorer product or its other stages."]}}, "log10_rate_of_the_fastest_reaction_per_site_per_second": {"r²SCAN+rVV10": [-20.0, -16.4, -14.0], "rev-vdW-DF2": [-20.1, -16.5, -14.1], "optB88-vdW": [-16.2, -13.4, -11.4], "HSE06-D3(BJ)": [-20.8, -17.1, -14.5], "ωB97M-V": [-24.4, -20.1, -17.0], "spread": [8.2, 6.7, 5.6]}, "notes_on_the_results": {"doubts": ["The bound molecule comes within 2.7 Å of its periodic image, so its energy includes that contact."]}}}, "inhibitor_on_the_clean_surfaces": {"Ru(0001)": {"cell": "1.01 nm², 64 atoms before the gas, 3×3 k-points and 510 eV", "whole_molecule": {"held_by": "3 bonds between its C and the face's Ru", "shortest_distances_Å": {"its C to the face's Ru": 2.14}, "its_most_stretched_bond": "C–C, by 4%", "bader_charge_of_the_bound_molecule_e": -0.39, "binding_energy_eV": {"r²SCAN+rVV10": -2.77, "rev-vdW-DF2": -2.39, "optB88-vdW": -2.13, "spread": "0.64 eV (23%)"}, "vibrations": "calculated", "desorption": {"log10_prefactor_per_second_at_250_C": 16.9, "log10_rate_constant_per_second": {"r²SCAN+rVV10": [-16.2, -9.8, -5.6], "rev-vdW-DF2": [-11.6, -6.1, -2.5], "optB88-vdW": [-8.5, -3.6, -0.4], "spread": [7.7, 6.2, 5.2]}}}, "fastest_reaction_by_r²SCAN+rVV10_at_250_C": {"equation": "C₆H₆ → C₆H₅* + H*, by C–H scission", "doubts": ["Some of these results are doubtful; see the notes after them."], "sort": "scission of one of its C–H bonds", "lengths_at_its_top_Å": {"C–H, parting": 1.64}, "bader_charge_of_the_gas's_atoms_at_its_end_e": -0.83, "barrier_eV": {"r²SCAN+rVV10": 0.87, "rev-vdW-DF2": 0.85, "optB88-vdW": 0.91, "spread": "0.06 eV (7%)"}, "top_eV": {"r²SCAN+rVV10": -1.9, "rev-vdW-DF2": -1.54, "optB88-vdW": -1.22, "spread": "0.68 eV (36%)"}, "reaction_energy_eV": {"r²SCAN+rVV10": -2.45, "rev-vdW-DF2": -2.05, "optB88-vdW": -1.72, "spread": "0.73 eV (30%)"}, "vibrations": "calculated", "log10_prefactor_per_second_at_250_C": 13.0, "notes_on_the_results": {"doubts": ["By r²SCAN+rVV10 at 250 °C its H could return within a second, so its rate holds only if that H is carried off."]}}, "log10_rate_of_the_fastest_reaction_per_site_per_second": {"r²SCAN+rVV10": [4.0, 5.3, 5.4], "rev-vdW-DF2": [4.3, 5.3, 5.4], "optB88-vdW": [3.6, 5.1, 5.4], "spread": [0.7, 0.2, 0.0]}}, "Si₃N₄": {"cell": "1.16 nm², 105 atoms before the gas, 1×1 k-points and 510 eV", "whole_molecule": {"held_by": "no bond or hydrogen bond, going by distances", "shortest_distances_Å": {"its C to the face's H": 2.6}, "bader_charge_of_the_bound_molecule_e": -0.01, "binding_energy_eV": {"r²SCAN+rVV10": -0.53, "rev-vdW-DF2": -0.46, "optB88-vdW": -0.6, "HSE06-D3(BJ)": -0.63, "ωB97M-V": -0.59, "spread": "0.17 eV (32%)"}, "vibrations": "calculated", "desorption": {"log10_prefactor_per_second_at_250_C": 15.0, "log10_rate_constant_per_second": {"r²SCAN+rVV10": [10.0, 10.9, 11.6], "rev-vdW-DF2": [10.8, 11.6, 12.2], "optB88-vdW": [9.1, 10.2, 11.0], "HSE06-D3(BJ)": [8.8, 10.0, 10.8], "ωB97M-V": [9.2, 10.3, 11.1], "spread": [2.0, 1.6]}}}, "reactions": "None was found, of the sorts that are searched."}}, "inhibitor_layers": {"Ru(0001)": {"form": "a layer of whole C₆H₆ molecules (C₆H₆ → C₆H₆*)", "molecules_in_the_cell": 4, "molecules_per_nm2": 2.5, "height_Å": 2.7, "bonds_to_the_face": {"C–Ru": {"for_each_molecule": 6.0, "mean_Å": 2.24}}, "share_of_the_face_hidden_from_above": 0.86, "widest_opening_with_one_missing_Å": 4.4, "energy_of_adding_the_first_eV": {"r²SCAN+rVV10": -2.83, "rev-vdW-DF2": -2.46, "optB88-vdW": -2.21, "spread": "0.62 eV (22%)"}}, "Si₃N₄": {"no_layer": "No layer was built, since by r²SCAN+rVV10 the whole molecule leaves within a second even at 100 °C, and no reaction that was found would leave a lasting product within an hour at 1 kPa and up to 400 °C."}}, "precursor_on_a_full_layer": {"Ru(0001)": {"note": "These take the layer as given, though r²SCAN+rVV10 doesn't show it to stay at 350 °C.", "cell": "1.57 nm², with 148 atoms in the slab and its layer, 2×2 k-points and a cutoff of 510 eV", "not_searched": ["No attack on the inhibitor was searched, since none of the usual sorts suits it and this precursor.", "The clean face's reaction Ru(EtCp)₂ → Ru(EtCp)* + EtCp* wasn't searched here."], "whole_molecule": {"held_by": "no bond or hydrogen bond, going by distances", "shortest_distances_Å": {"its H to an inhibitor's H": 2.15}, "height_of_its_Ru_above_the_undisturbed_layer's_highest_heavy_atom_Å": 3.9, "bader_charge_of_the_bound_molecule_e": -0.01, "binding_energy_eV": {"r²SCAN+rVV10": -0.81, "rev-vdW-DF2": -0.7, "optB88-vdW": -0.95, "spread": "0.25 eV (31%)"}, "vibrations": "estimated", "desorption": {"log10_prefactor_per_second_at_250_C": 18.2, "log10_rate_constant_per_second": {"r²SCAN+rVV10": [9.9, 11.5, 12.6], "rev-vdW-DF2": [11.3, 12.6, "at once"], "optB88-vdW": [8.2, 10.2, 11.4], "spread": [3.1, 2.4, null]}}}, "fastest_reaction_by_r²SCAN+rVV10_at_250_C": {"equation": "Ru(EtCp)₂ → C₁₄H₁₇Ru* + H*, by C–H scission", "doubts": ["Some of these results are doubtful; see the notes after them."], "sort": "scission of one of its C–H bonds", "lengths_at_its_top_Å": {"C–H, parting": 1.53}, "barrier_eV": {"r²SCAN+rVV10": 1.78, "rev-vdW-DF2": 1.85, "optB88-vdW": 1.68, "spread": "0.17 eV (10%)"}, "top_eV": {"r²SCAN+rVV10": 0.97, "rev-vdW-DF2": 1.16, "optB88-vdW": 0.72, "spread": "0.44 eV (45%)"}, "reaction_energy_eV": {"r²SCAN+rVV10": 0.22, "rev-vdW-DF2": 0.46, "optB88-vdW": 0.02, "spread": "0.44 eV (200%)"}, "vibrations": "estimated", "log10_prefactor_per_second_at_250_C": 12.4, "notes_on_the_results": {"doubts": ["By r²SCAN+rVV10 at 250 °C its H could return within a second, so its rate holds only if that H is carried off.", "The search moved inhibitors by up to 2.5 Å across the face, and the energies include that. No barrier to those moves was calculated, so the layer may block more than this shows.", "Other bonds changed too, or an inhibitor was pushed up, and the energies include that."]}}, "log10_rate_of_the_fastest_reaction_per_site_per_second": {"r²SCAN+rVV10": [-12.0, -10.1, -8.8], "rev-vdW-DF2": [-14.3, -12.0, -10.3], "optB88-vdW": [-9.1, -7.8, -6.8], "spread": [5.2, 4.2, 3.5]}}}, "comparison": {"about": "These are calculated steps on ideal slabs, and no forecast of whether or where a film grows, even where the methods agree. A rule that we built on such steps called 22 of 50 published cases of selective deposition rightly (44%), where always saying “no selectivity” gets 25. What follows comes from the same states as the rates above. The precursor's uptake is how often an empty site gains it for at least a second. Where the bound molecule stays that long, every collision is assumed to count, less any that a calculated saddle before that state turns back. Otherwise it's the collisions times the chance of its likeliest reaction that leaves its central atom there. It has a range where a product can fall back or carry that atom off, or where the whole molecule, if it ignored its neighbours, would fill most sites but leaves within a second, as the further step that uses that state up takes a second or no time. Where r²SCAN+rVV10 has a by-product leave within that second, its calculated exit is the further step, and gives no range. By our own criterion the inhibitor stays where a lone molecule takes the layer's form within 100 s at 100 Pa, and then can't return to the gas within a second. A form that loses an H to a metal, or an acidic one to a bare metallic nitride's N or a metal's adsorbed O (whose hop to the metal is assumed), stays instead unless it's over 0.2 eV uphill in free energy, with that H adsorbed or gone as H₂ at 0.1 Pa, and always where we lack the H's energy. The layer is then taken to be complete, unless heat removes one of its molecules, or takes one over the top of a scission on a metal (other than a β hydrogen's), within a second, which may only thin it, and the precursor then has no rate. Nor has it where a form that wouldn't last crosses such a top, or loses one of two fragments other than H, sooner than it returns to the gas. Otherwise, where no form stays the surface is taken to be clean, though a few molecules may still break there, and where only another form does, whose layer wasn't calculated, the precursor has no rate. A layer is full by our own cut-off on what a further molecule gains, and a missing molecule's site is as it was before the inhibitor came. Further bonds, cross-links and reactions of a molecule's leftover ligands are left out, and only a few sorts of loss were searched. A form that has given off a by-product is assumed not to return, though on a hydroxylated oxide it might, by taking a neighbouring OH's proton.", "the_inhibitor's_fate": {"Ru(0001)": {"r²SCAN+rVV10": ["stays", "stays", "is thinned by heat"], "rev-vdW-DF2": ["stays", "is thinned by heat", "is thinned by heat"], "optB88-vdW": ["stays", "is thinned by heat", "is thinned by heat"]}, "Si₃N₄": {"r²SCAN+rVV10": ["doesn't stay", "doesn't stay", "doesn't stay"], "rev-vdW-DF2": ["doesn't stay", "doesn't stay", "doesn't stay"], "optB88-vdW": ["doesn't stay", "doesn't stay", "doesn't stay"], "HSE06-D3(BJ)": ["doesn't stay", "doesn't stay", "doesn't stay"], "ωB97M-V": ["doesn't stay", "doesn't stay", "doesn't stay"]}}, "log10_of_the_precursor's_uptake_on_Ru(0001)_over_that_on_Si₃N₄": {"without the inhibitor": {"r²SCAN+rVV10": [24.2, 20.6, 18.1], "rev-vdW-DF2": [24.3, 20.7, 18.2], "optB88-vdW": [20.4, 17.5, 15.5], "spread": [3.9, 3.2, 2.7]}}, "at_250_C": {"the inhibitor": "By r²SCAN+rVV10, on Ru(0001) the inhibitor stays, and on Si₃N₄ it doesn't stay. On Ru(0001) the full layer's last molecule desorbs in about 10^0 s. On Ru(0001) no rate is given for the layer's loss by H₂. By rev-vdW-DF2 and optB88-vdW, on Ru(0001) it is thinned by heat. The film's own surface is like Ru(0001), so in this model further doses of the inhibitor would fare on the film as they do there.", "without the inhibitor": "By r²SCAN+rVV10, on Ru(0001) the precursor binds by 3.2 eV and stays, and is assumed to be taken up at every collision, which is an upper limit, as any barrier on its way in is left out. On Ru(0001) its bound state already has a bond far longer than in the gas, and so is partly reacted. On Si₃N₄ the precursor is taken up by reacting (N–H* + Ru(EtCp)₂ → N–Ru(EtCp)* + EtCpH), at under 10^-10 s⁻¹. On Si₃N₄ part of that reaction's way has no calculated top, so the rate may be too high. On Si₃N₄ that reaction may have an easier way than the one that is given, so the rate may be too low. Its calculated uptake is at least tenfold faster on Ru(0001) by all 3 methods."}}, "run_times": {"about": "Measured hours of all the calculations that this pair draws on, most of which other records share. A card is a GPU.", "programs": ["dft", "dft", "PET-MAD-S 1.6.0", "simple-dftd3 1.7"], "r²SCAN+rVV10": {"core_hours": 1149.02, "card_hours": 0.31}, "rev-vdW-DF2": {"core_hours": 113.4}, "optB88-vdW": {"core_hours": 122.1}, "HSE06-D3(BJ)": {"core_hours": 0.19, "card_hours": 0.04}, "ωB97M-V": {"core_hours": 0.49, "card_hours": 0.07}, "searches, and other runs": {"core_hours": 231.82, "card_hours": 0.13}}}